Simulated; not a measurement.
{"formula": "Ag2CdSiS4", "space_group": "Pmn2_1", "property": "point defect", "of": {"defect": "Cd on Ag's site"}, "method": {"name": "r²SCAN supercell at one k-point, searched from several starting structures in PBEsol, corrected for its size, and set against HSE06's band edges", "program": "VASP 6.6.1, with our DFT code for the band edges and the permittivity, and pydefect 0.10.1 for the correction", "known_error": "This sort of defect wasn't checked systematically, but donors' levels deeper than 0.1 eV were 0.4 eV from measured ones on average, and anion vacancies' 0.6 eV; formation energies were 0.5 eV off for Schottky and Frenkel pairs, nearly all in halides, and a like calculation of neutral oxygen vacancies was 0.8 eV off."}, "notes": ["Charges from +1 to −1 were calculated, in a supercell of 48 atoms whose images lie 9.7 Å apart. There, at one mean-value k-point, away from Γ, VASP relaxed nine defect structures with PBEsol, and then, with r²SCAN, the best at each charge that the defect held. A relaxation stops, often at its first step in the second functional, once it is predicted to gain under 4 meV more in the first or 8 meV in the second, and that gain is counted. One that runs out of steps may have up to 50 meV left. The size correction (after Kumagai and Oba) uses a static permittivity of 8.1 to 9.3 by axis.", "A DX centre isn't ruled out, since the search has missed that deep state of charge −1 in other such donors. Only the nearest neighbours are listed, so longer bonds may be left out.", "The remaining notes are on the crystal's structure and ground state.", "r²SCAN puts Cu's and Ag's filled d levels too high, so such a compound's gap is typically 0.6 to 1.1 eV too narrow, and can close."], "structure": {"cell": {"a": 7.649, "b": 7.043, "c": 6.607}, "sites": [["Ag", "4b", 0.2397, 0.1732, 0], ["Cd", "2a", 0, 0.3631, 0.4813], ["Si", "2a", 0, 0.6766, 0.9833], ["S", "2a", 0, 0.3945, 0.8677], ["S", "2a", 0, 0.6814, 0.3056], ["S", "4b", 0.2263, 0.828, 0.8799]], "relaxed_in": "r²SCAN", "starting_structure": "a calculated one from the Materials Cloud three-dimensional crystals database, as copied in the data set Massive Atomic Diversity"}, "values": {"host_band_gap_eV": 2.2, "stable_charges": [1, 0], "transition_levels": [{"charges": "+1/0", "above_valence_band_eV": 2.16, "below_conduction_band_eV": 0.04, "kind": "shallow donor"}], "formation_energy_with_fermi_level_at_valence_band_top_eV": {"+1": -0.66, "0": 1.51, "-1": 3.85}, "formation_energy_with_fermi_level_in_mid_gap_eV": 0.44, "growth_for_these_energies": {"favours_the_defect": "most", "chemical_potentials_from_elements_at_0_K_eV": {"Cd": -1.0, "Ag": 0.0}, "in_equilibrium_with": ["elemental Ag", "solid Cd₂SiS₄ from Alexandria"]}, "opposite_growth": {"chemical_potentials_from_elements_at_0_K_eV": {"Cd": -1.78, "Ag": -0.28}, "in_equilibrium_with": ["elemental S", "solid SiS₂ from the Materials Project", "solid Ag₁₀Si₃S₁₁ from the Materials Project"], "adds_to_formation_energy_eV": 0.5}}, "ground_state": {"method": "r²SCAN", "program": "our DFT code", "energy_above_hull_meV_per_atom": 0, "magnetic_order": "none"}, "notes_on_the_results": {"notes": ["Aligned by the mean electrostatic potential, HSE06's valence-band top lies 0.50 eV below r²SCAN's, and its conduction-band bottom 0.20 eV above r²SCAN's, whose gap is 1.51 eV with the supercell's settings. Unless it is said below, a deep level stays put while those edges move, so its depth changes by that edge's shift.", "The level (+1/0) is shallow: no deeper state of its electron was found by a search that began in PBEsol, and a hydrogen-like model with a calculated band mass of 0.23 free-electron masses binds it by roughly 0.04 eV. No negative state was found to be stable in the gap (though the crossing (+1/−1) lies only 0.05 eV inside the conduction band).", "At a charge of +1, it has 4 S at 2.55 Å, where Ag had 4 S at 2.52 to 2.58 Å.", "At a charge of −1 it or the atoms near it can rearrange, but the best such structure that was found misses being stable by 0.14 eV where it comes nearest: it has 4 S at 2.65 to 2.87 Å, 1 Ag at 2.76 Å and 1 Cd at 2.85 Å, where Ag had 4 S at 2.52 to 2.58 Å, and lies 0.5 Å off the site, and one Cd atom has moved 0.9 Å towards the defect's site.", "With the Fermi level less than 0.66 eV above the valence-band top its energy is below zero, so it would form until it had pushed the Fermi level back."]}, "run_times": {"this_property": ["Our DFT code, r²SCAN single point (16 atoms, 36 k-points): 16 s on 4 vCPUs (AMD EPYC).", "Our DFT code, HSE06 single point (16 atoms, 36 k-points): 73 s on 16 vCPUs (AMD EPYC).", "Our DFT code, r²SCAN single point with band energies (16 atoms, 54 k-points, bands at 4 k-points): 20 s on 4 vCPUs (AMD EPYC).", "Our DFT code, r²SCAN DFPT Γ-point phonons, permittivity and Born charges with their ground state (16 atoms, 48 k-points, further k-points of its own for the field's response): 98 s on 16 vCPUs (AMD EPYC).", "pydefect, finite-size charge corrections, 8 runs: 2 to 3 s each on 4 vCPUs, summing to 18 s.", "Its runs, timed or not, include those on the perfect crystal, and any on an element, but not those behind its hull of competing phases."]}}